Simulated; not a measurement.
{"formula": "La3AlS6", "space_group": "Cmc2_1", "property": "phonon spectrum", "method": {"name": "harmonic phonons by finite displacements in r²SCAN+rVV10", "program": "The DFT code for the forces and phonopy 4.13 for the interpolation, with our own scripts for the force constants and sums", "known_error": "In our tests of r²SCAN on insulators without moments, the highest optical frequency at Γ, without any longitudinal shift, was typically 1.3% from the measured one (91 crystals) and the entropy at 298 K 1.2% (62), with nine in ten within about 6 and 4%, but one soft polar mode was 30% too low."}, "notes": ["The force constants are from frozen waves at 6 distinct wavevectors, on a superlattice that is at least 13 Å across.", "The LO–TO splitting is from Born charges and ε∞ found by perturbation theory with r²SCAN.", "The optical frequencies at Γ are without the shift of the longitudinal modes.", "The sums over the modes are given whether or not the crystal survives to each temperature, and leave out anharmonicity and thermal expansion.", "An instability between the calculated wavevectors could be missed, as could a weak one to a uniform strain.", "The Debye temperature is that of a Debye spectrum with the same mean frequency, and can lie far from the usual one, which rests on the sound waves.", "The dispersion's lines are in the reciprocal axes of the conventional cell, and run from Γ up to the wave that doubles the primitive cell. A point with * is interpolated, which is least sure for the lowest branches, and can make a real mode imaginary. At ζ = 0 the longitudinal modes have their shift for that direction.", "Wavevectors q are in the reciprocal axes of the conventional cell. After ≡ comes the shortest equivalent one.", "The remaining notes are on the crystal's structure and ground state.", "The gap in r²SCAN+rVV10 is typically 20 to 30% too narrow, by our tests."], "values": {"has_imaginary_modes": false, "highest_frequency_cm-1": 467, "optical_frequencies_at_gamma_cm-1": [65, 68, 69, 79, 79, 81, 87, 96, 98, 101, 108, 117, 125, 126, 130, 138, 145, 151, 155, 162, 164, 169, 177, 178, 179, 185, 190, 190, 198, 202, 202, 204, 204, 210, 212, 215, 219, 220, 225, 237, 241, 244, 251, 261, 279, 285, 303, 308, 320, 342, 343, 398, 411, 418, 432, 438, 448], "highest_longitudinal_frequency_at_gamma_cm-1": 467, "frequencies_at_zone_boundary_cm-1": {"q = (1/2, 1/2, 0)": [40, 43, 47, 51, 77, 79, 81, 82, 87, 87, 90, 92, 101, 104, 106, 125, 126, 133, 141, 142, 155, 157, 164, 164, 168, 171, 177, 180, 185, 187, 188, 199, 202, 204, 204, 206, 208, 211, 220, 222, 229, 232, 239, 244, 254, 259, 270, 278, 292, 304, 311, 318, 342, 343, 403, 414, 431, 434, 443, 445], "q = (1, 0, 0) ≡ (0, 1, 0)": [46, 48, 62, 62, 63, 64, 67, 74, 90, 98, 98, 102, 106, 110, 114, 121, 128, 132, 133, 142, 145, 151, 154, 157, 165, 171, 173, 181, 184, 186, 190, 196, 200, 206, 208, 208, 213, 217, 220, 224, 228, 235, 236, 239, 258, 262, 268, 278, 286, 310, 310, 318, 343, 343, 410, 418, 421, 437, 440, 447], "q = (0, 0, 1/2)": [49, 49, 52, 52, 65, 65, 78, 78, 83, 83, 95, 95, 102, 102, 127, 127, 133, 133, 139, 139, 148, 148, 167, 167, 168, 168, 181, 181, 188, 188, 196, 196, 201, 201, 211, 211, 217, 217, 217, 217, 232, 232, 250, 250, 255, 255, 272, 272, 283, 283, 310, 310, 350, 350, 404, 404, 425, 425, 460, 460], "q = (1/2, 1/2, 1/2)": [54, 54, 67, 67, 72, 72, 74, 74, 82, 82, 92, 92, 110, 110, 123, 123, 131, 131, 137, 137, 148, 148, 161, 161, 166, 166, 183, 183, 191, 191, 196, 196, 204, 204, 212, 212, 219, 219, 224, 224, 230, 230, 243, 243, 257, 257, 270, 270, 287, 287, 304, 304, 350, 350, 406, 406, 426, 426, 457, 457], "q = (1, 0, 1/2)": [63, 63, 65, 65, 73, 73, 77, 77, 84, 84, 92, 92, 113, 113, 120, 120, 133, 133, 133, 133, 148, 148, 157, 157, 162, 162, 181, 181, 188, 188, 194, 194, 214, 214, 215, 215, 220, 220, 227, 227, 228, 228, 245, 245, 250, 250, 272, 272, 286, 286, 302, 302, 350, 350, 409, 409, 426, 426, 455, 455]}, "dispersion_cm-1": {"(ζ, 0, 0)": {"ζ = 0": [0, 0, 0, 65, 68, 69, 79, 79, 81, 87, 96, 98, 101, 108, 117, 126, 130, 133, 138, 145, 151, 157, 162, 164, 174, 177, 178, 179, 185, 190, 190, 198, 202, 204, 204, 204, 212, 215, 219, 220, 225, 225, 237, 244, 251, 261, 274, 279, 300, 303, 308, 320, 342, 343, 398, 411, 432, 438, 442, 448], "ζ = 1/2*": [31, 34, 58, 65, 67, 72, 76, 80, 84, 89, 90, 101, 104, 108, 111, 117, 130, 133, 134, 146, 148, 156, 163, 167, 168, 171, 176, 182, 185, 188, 192, 198, 200, 204, 204, 205, 209, 215, 219, 221, 227, 230, 238, 247, 254, 258, 273, 276, 290, 308, 311, 318, 342, 343, 402, 416, 428, 436, 444, 445], "ζ = 1": [46, 48, 62, 62, 63, 64, 67, 74, 90, 98, 98, 102, 106, 110, 114, 121, 128, 132, 133, 142, 145, 151, 154, 157, 165, 171, 173, 181, 184, 186, 190, 196, 200, 206, 208, 208, 213, 217, 220, 224, 228, 235, 236, 239, 258, 262, 268, 278, 286, 310, 310, 318, 343, 343, 410, 418, 421, 437, 440, 447]}, "(0, ζ, 0)": {"ζ = 0": [0, 0, 0, 65, 68, 69, 79, 80, 81, 87, 96, 98, 101, 108, 117, 125, 126, 130, 138, 145, 155, 162, 163, 164, 169, 177, 178, 179, 185, 190, 190, 202, 202, 203, 204, 206, 210, 212, 215, 220, 225, 236, 241, 244, 248, 261, 269, 285, 285, 303, 308, 320, 342, 343, 411, 418, 425, 432, 438, 449], "ζ = 1/2*": [26, 29, 55, 62, 66, 69, 75, 78, 81, 86, 92, 98, 107, 109, 121, 122, 124, 134, 136, 141, 154, 157, 159, 160, 170, 172, 177, 182, 183, 187, 189, 196, 201, 205, 205, 207, 210, 219, 220, 221, 225, 236, 236, 243, 253, 262, 269, 281, 285, 307, 309, 319, 342, 343, 410, 417, 424, 435, 439, 448], "ζ = 1": [46, 48, 62, 62, 63, 64, 67, 74, 90, 98, 98, 102, 106, 110, 114, 121, 128, 132, 133, 142, 145, 151, 154, 157, 165, 171, 173, 181, 184, 186, 190, 196, 200, 206, 208, 208, 213, 217, 220, 224, 228, 235, 236, 239, 258, 262, 268, 278, 286, 310, 310, 318, 343, 343, 410, 418, 421, 437, 440, 447]}, "(0, 0, ζ)": {"ζ = 0": [0, 0, 0, 65, 68, 69, 79, 79, 81, 87, 96, 98, 101, 108, 117, 125, 126, 138, 138, 145, 151, 155, 162, 165, 169, 177, 178, 179, 185, 190, 194, 198, 202, 202, 204, 205, 210, 212, 219, 220, 225, 237, 241, 244, 246, 251, 279, 280, 285, 308, 310, 320, 343, 350, 398, 411, 418, 432, 448, 467], "ζ = 1/4*": [26, 28, 62, 62, 63, 66, 79, 81, 82, 82, 88, 90, 105, 107, 110, 129, 129, 140, 140, 146, 149, 152, 164, 168, 169, 169, 180, 183, 183, 193, 194, 195, 201, 204, 207, 209, 212, 213, 218, 219, 226, 238, 247, 247, 248, 249, 275, 277, 281, 301, 310, 315, 347, 350, 400, 408, 420, 430, 453, 465], "ζ = 1/2": [49, 49, 52, 52, 65, 65, 78, 78, 83, 83, 95, 95, 102, 102, 127, 127, 133, 133, 139, 139, 148, 148, 167, 167, 168, 168, 181, 181, 188, 188, 196, 196, 201, 201, 211, 211, 217, 217, 217, 217, 232, 232, 250, 250, 255, 255, 272, 272, 283, 283, 310, 310, 350, 350, 404, 404, 425, 425, 460, 460]}}, "density_of_states": {"bin_width_cm-1": 25, "percent_of_modes": [0, 2, 8, 10, 6, 9, 8, 10, 13, 8, 5, 4, 4, 3, 0, 0, 4, 4, 2]}, "mean_frequency_cm-1": 202, "mean_frequency_by_element_cm-1": {"La": 111, "Al": 327, "S": 226}, "debye_temperature_of_the_mean_frequency_K": 387, "widest_gap_cm-1": 48, "branch_groups": [{"branches": 52, "range_cm-1": [0, 320], "kinetic_energy_percent": {"S": 61, "La": 35}}, {"branches": 2, "range_cm-1": [342, 350], "kinetic_energy_percent": {"S": 97}}, {"branches": 6, "range_cm-1": [398, 467], "kinetic_energy_percent": {"Al": 61, "S": 39}}], "zero_point_energy_meV_per_atom": 37.6, "vibrational_free_energy_meV_per_atom": {"50 K": 37, "100 K": 34, "200 K": 17, "298 K": -10, "600 K": -135, "1000 K": -359}, "vibrational_entropy_J_per_K_mol_atoms": {"50 K": 3.1, "100 K": 9.9, "200 K": 22.0, "298 K": 30.7, "600 K": 47.2, "1000 K": 59.8}, "isochoric_heat_capacity_J_per_K_mol_atoms": {"50 K": 6.1, "100 K": 13.8, "200 K": 20.5, "298 K": 22.7, "600 K": 24.3, "1000 K": 24.7}, "isochoric_specific_heat_at_298_K_J_per_g_K": 0.357, "mean_on_site_force_constant_N_per_m": {"La": 126, "Al": 199, "S": 110}, "rms_displacement_along_one_axis_at_298_K_Å": {"La": 0.092, "Al": 0.094, "S": 0.099}, "rms_displacement_along_one_axis_at_0_K_Å": {"La": 0.037, "Al": 0.051, "S": 0.053}, "rms_displacement_by_axis_at_298_K_Å": {"La": {"a": 0.091, "b": 0.094, "c": 0.091}, "Al": {"a": 0.101, "b": 0.092, "c": 0.087}, "S": {"a": 0.099, "b": 0.101, "c": 0.096}}}, "structure": {"cell": {"a": 11.137, "b": 13.865, "c": 6.699}, "sites": [["La", "4a", 0, 0.1043, 0], ["La", "8b", 0.1857, 0.3983, 0.07], ["Al", "4a", 0, 0.3037, 0.6166], ["S", "4a", 0, 0.2841, 0.2827], ["S", "4a", 0, 0.4567, 0.744], ["S", "8b", 0.1596, 0.2391, 0.7747], ["S", "8b", 0.1606, 0.0219, 0.2862]], "relaxed_in": "r²SCAN+rVV10", "starting_structure": "a calculated one from the Open Quantum Materials Database"}, "ground_state": {"method": "r²SCAN+rVV10", "program": "dft", "energy_above_hull_meV_per_atom": 18, "magnetic_order": "none"}, "notes_on_the_results": {"notes": ["The zone's boundary is listed only where a wave doubles the cell. The softest mode there has 73% of its kinetic energy on La and 24% on S."]}, "run_times": {"this_property": ["r²SCAN+rVV10 single point (20 atoms, 48 k-points): 38 s on 4 vCPUs (AMD EPYC).", "r²SCAN+rVV10 single point, 145 runs: from 13 s (20 atoms, 48 k-points) to 45 s (40 atoms, 24 k-points) on 16 vCPUs, summing to 72 min.", "r²SCAN DFPT permittivity and Born charges with their ground state (20 atoms, 32 k-points, further k-points of its own for the field's response): 90 s on 4 vCPUs (Intel Xeon 6975P-C).", "phonopy, phonon spectrum and thermal properties from given force constants (20 atoms): 3 s on 4 vCPUs (AMD EPYC).", "phonopy, phonon density of states from given force constants (20 atoms): 2 s on 4 vCPUs (AMD EPYC).", "phonopy, phonon dispersion from given force constants (20 atoms): 2 s on 4 vCPUs (AMD EPYC).", "Together these used 19 vCPU-hours."]}}